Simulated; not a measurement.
{"formula": "Y3Rh3Ga", "space_group": "Cmcm", "property": "relaxed structure and formation energy", "method": {"name": "r²SCAN", "program": "dft", "known_error": "On alloys and other crystals with few anions or none in our tests, it missed measured formation enthalpies by 0.05 eV per atom and volumes by 1.5% on average. Its competing phases and elements may have used any of our builds. Put on one zero, their energies agreed within 0.13 meV per atom in nine of ten, but about one magnetic run in fifty ended in another state."}, "notes": ["A learned potential took the relaxation's first steps, and DFT finished it. No distortion of lower symmetry was looked for, except any that an order of spins or orbitals brings, so the crystal may be unstable against one.", "The hull is built from a list of measured and predicted phases of these elements, in the same method. Most of those were relaxed by a learned potential and then loosely by DFT, which in a few left the potential's cell as it was.", "In our tests the cohesive energies of 22 transition metals missed by 0.4 eV per atom on average, and a compound carries its elements' errors in proportion.", "The states at the Fermi level are averaged over about 0.1 eV.", "A label such as Y1 counts that element's sites, in the structure's order.", "The formation energy is relative to hcp Y (ferromagnetic in r²SCAN, unlike the real metal; the moments lower that metal by about 40 meV per Y atom), fcc Rh and α-Ga.", "Our list of phases has no other structure of this formula, so none was compared."], "values": {"formation_energy_eV_per_atom": -0.887, "energy_above_hull_meV_per_atom": 22, "cohesive_energy_eV_per_atom": 5.39, "band_gap_eV": 0.0, "states_at_fermi_level_per_eV_per_atom": 0.55, "unenhanced_sommerfeld_coefficient_mJ_per_K2_per_mol_of_atoms": 1.29, "density_g_per_cm3": 7.51, "volume_Å3_per_atom": 20.38, "magnetic_order": "none", "dimensions_of_bonding": 3, "is_polar": false, "nearest_neighbours_Å": {"Rh–Ga": 2.52, "Rh–Rh": 2.75, "Y–Rh": 2.86}, "neighbours": {"Y1": "7 Rh (1 at 2.86, 2 at 3.06 and 4 at 3.08 Å), 2 Ga at 3.41 Å and 6 Y (2 at 3.45 and 4 at 3.65 Å)", "Y2": "6 Rh (3 at 2.89, 1 at 2.96 and 2 at 3.00 Å), 3 Ga (2 at 3.24 and 1 at 3.39 Å) and 5 Y (1 at 3.45, 2 at 3.65 and 2 at 3.67 Å)", "Rh1": "2 Rh at 2.75 Å and 7 Y (1 at 2.86, 4 at 2.89 and 2 at 3.06 Å)", "Rh2": "2 Ga at 2.52 Å, 2 Rh at 2.75 and 2.97 Å and 6 Y at 2.89 to 3.08 Å", "Ga": "4 Rh at 2.52 Å and 8 Y (4 at 3.24, 2 at 3.39 and 2 at 3.41 Å) [distorted icosahedron]"}, "lowest_mixture_of_other_formulas": [{"formula": "Y2Rh2Ga", "space_group": "Immm", "share_of_atoms": 0.714, "formation_energy_eV_per_atom": -0.923, "structure_is_by_analogy": true}, {"formula": "YRh", "space_group": "Pm-3m", "share_of_atoms": 0.286, "formation_energy_eV_per_atom": -0.874, "structure_is_from": "the Materials Project"}], "energy_above_that_mixture_meV_per_atom": 22}, "structure": {"cell": {"a": 4.077, "b": 10.281, "c": 13.618}, "sites": [["Y", "4c", 0, 0.0226, 0.25], ["Y", "8f", 0, 0.2987, 0.1056], ["Rh", "4c", 0, 0.744, 0.25], ["Rh", "8f", 0, 0.4143, 0.5875], ["Ga", "4a", 0, 0, 0]], "relaxed_in": "r²SCAN", "before_relaxation": {"source": "a calculated one from the Alexandria database", "space_group": "Cmcm", "cell": {"a": 4.112, "b": 10.355, "c": 13.651}, "sites": [["Y", "4c", 0, 0.0225, 0.25], ["Y", "8f", 0, 0.2995, 0.1057], ["Rh", "4c", 0, 0.7449, 0.25], ["Rh", "8f", 0, 0.4143, 0.5885], ["Ga", "4a", 0, 0, 0]]}}, "notes_on_the_results": {"notes": ["The relaxed crystal is itself among the listed phases, one built by analogy.", "No lower state came from starting with parallel or opposed spins."]}, "run_times": {"relaxation_and_ground_state": ["The learned potential PET-MAD, first guess at the structure, which DFT may not use (14 atoms): 12 s on 4 vCPUs (AMD EPYC).", "r²SCAN single point, 2 runs (14 atoms): 12 s (120 k-points, light settings) and 56 s (40 k-points, spin-polarised) on 4 vCPUs (Intel Xeon).", "r²SCAN single point, 9 runs: from 10 s (14 atoms, 300 k-points) to 25 s (28 atoms, 60 k-points, spin-polarised, light settings) on 16 vCPUs (AMD EPYC), summing to 2.2 min.", "r²SCAN relaxation (14 atoms, 180 k-points, 6 steps): 16 s on 16 vCPUs (AMD EPYC).", "r²SCAN single point with band energies (14 atoms, 160 k-points, bands at 169 k-points): 20 s on 16 vCPUs (AMD EPYC).", "Together these used 50 vCPU-minutes."]}}